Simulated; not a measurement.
{"formula": "PdTi2S4", "space_group": "C2/m", "property": "plasma frequency and Fermi velocity", "method": {"name": "r²SCAN", "program": "The DFT code and BoltzTraP2 26.3.1", "known_error": "In our tests on 28 metals, its plasma frequencies missed the measured ones by 13% in the median and were mostly too high, most of all in the magnets Fe and FeSn, at 1.7 and 2.6 times the measured."}, "notes": ["BoltzTraP2 interpolated the bands from 11776 irreducible k-points. The sums over the Fermi surface are at 300 K, without spin–orbit coupling. The plasma frequency is Drude's, unscreened. All electrons are taken to have one mean free path λ, which isn't calculated. Correlations that make electrons heavier are left out."], "structure": {"cell": {"a": 13.32, "b": 3.446, "c": 5.948, "beta": 116.48}, "sites": [["Pd", "2a", 0, 0, 0], ["Ti", "4i", 0.2553, 0, 0.2507], ["S", "4i", 0.1288, 0, 0.7968], ["S", "4i", 0.367, 0, 0.6999]], "relaxed_in": "r²SCAN", "starting_structure": "a calculated one from the Alexandria database"}, "values": {"plasma_frequency_eV": 2.01, "rms_fermi_velocity_1e5_m_per_s": 3.49, "resistivity_times_mean_free_path_1e-16_ohm_m2": 45.0, "lowest_plasma_frequency_eV": 1.64, "highest_plasma_frequency_eV": 2.36, "resistivity_times_mean_free_path_along_best_axis_1e-16_ohm_m2": 32.5, "resistivity_times_mean_free_path_along_worst_axis_1e-16_ohm_m2": 72.4}, "ground_state": {"method": "r²SCAN", "program": "dft", "energy_above_hull_meV_per_atom": 7, "magnetic_order": "none"}, "notes_on_the_results": {"notes": ["The plasma frequency is 2.36 eV at 11° from the normal to the bc plane, 1.98 along b and 1.64 at 11° from c, with a root mean square of 2.01. On their own k-mesh, these sums have 0.22 states per eV and atom at the Fermi level.", "The resistivity times λ is 32.5 × 10⁻¹⁶ Ω m² at 16° from the normal to the bc plane, 45.2 along b and 72.4 at 16° from c, with a harmonic mean of 45.0."]}, "run_times": {"this_property": ["r²SCAN single point with band energies, 15 runs (7 atoms, 384 k-points): from 8 s (bands at 176 k-points) to 24 s (bands at 1,962 k-points) on 16 vCPUs (AMD EPYC), summing to 3.8 min.", "BoltzTraP2, band interpolation and Boltzmann transport, 3 runs (7 atoms, 4 bands): from 3 s (176 irreducible k-points) to 7 s (1,334 irreducible k-points) on 4 vCPUs (AMD EPYC), summing to 13 s.", "BoltzTraP2, band interpolation and Boltzmann transport, 2 runs (7 atoms, 4 bands): 36 s (3,958 irreducible k-points) and 7.9 min (11,776 irreducible k-points) on 32 vCPUs (Intel Xeon).", "Together these used 5.6 vCPU-hours."]}}